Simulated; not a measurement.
{"formula": "CdAuO2", "space_group": "P-1", "property": "Mössbauer parameters", "of": {"nucleus": "197Au"}, "method": {"name": "r²SCAN", "program": "dft", "known_error": "Those of linear gold(I) were 11 to 38% too small, and those of square-planar gold(III) up to 1.9 mm/s off, most of all where the measured one is near zero."}, "notes": ["Spin–orbit coupling is left out, which can move the gradients at and beside Au. In our tests it moved some heavy elements' by next to nothing, and Bi's in Bi₂Se₃ by over half.", "The line was fitted to shifts from −1.47 to +2.45 mm/s, so one outside that range may be further off.", "The remaining notes are on the crystal's structure and ground state.", "The gap of an oxide of Zn, Cd, In or tetravalent Sn in r²SCAN is often half the real one."], "caution": "The crystal's structure or ground state is in some doubt; see the notes after the results.", "structure": {"cell": {"a": 4.059, "b": 5.499, "c": 5.989, "alpha": 64.34, "beta": 73.79, "gamma": 86.64}, "sites": [["Cd", "2i", 0.2258, 0.7301, 0.53], ["Au", "1a", 0, 0, 0], ["Au", "1e", 0.5, 0.5, 0], ["O", "2i", 0.1814, 0.1611, 0.1913], ["O", "2i", 0.2188, 0.2806, 0.6413]], "relaxed_in": "r²SCAN", "starting_structure": "a calculated one from the Materials Project"}, "values": {"sites": {"Au1": {"isomer_shift_mm_per_s": null, "quadrupole_splitting_mm_per_s": -1.12, "Vzz_1e21_V_per_m2": -10.1, "asymmetry": 0.52, "Vzz_axis": "at 15° to its shortest bond (to O)"}, "Au2": {"isomer_shift_mm_per_s": null, "quadrupole_splitting_mm_per_s": -4.5, "Vzz_1e21_V_per_m2": -41.0, "asymmetry": 0.46, "Vzz_axis": "towards a neighbouring O"}}}, "ground_state": {"method": "r²SCAN", "program": "dft", "energy_above_hull_meV_per_atom": 53, "magnetic_order": "none"}, "notes_on_the_results": {"notes": ["The parameters are for atoms at rest. Velocities are for the γ ray of 77.3 keV. The splitting has the sign of eQVzz, for the ground level's tabulated quadrupole moment Q of +547 mb (Stone, IAEA, INDC(NDS)-0833, 2021). A site's number counts its element's sites in the structure's order.", "At Au1 the isomer shift comes out as +1.11 mm/s.", "At Au2 the isomer shift comes out as +2.56 mm/s.", "By Löwdin's projections in the DFT code, Au1's d orbitals hold 9.01 electrons, and dxy + dx²−y² − (dxz + dyz)/2 − dz² is +0.38, with z along the axis of Vzz; Au2's d orbitals hold 9.51 electrons, and dxy + dx²−y² − (dxz + dyz)/2 − dz² is +0.42, with z along the axis of Vzz. These counts move charge from anions to cations, so they compare only between sites with like neighbours, and to about 0.03 electron. A positive imbalance makes Vzz more positive, but uneven p orbitals, which aren't counted, often outweigh it.", "The isomer shift is against a source in Pt, from the density at the nucleus by a straight line that is fitted to the measured shifts of 12 sites. It misses those by nearly a fifth of their range, so the shift isn't given as a value.", "The remaining notes are on the crystal's structure and ground state.", "Learned potentials relaxed some other structures of this formula and put them higher, and DFT didn't calculate them, so one may still be lower."]}, "run_times": {"this_property": ["r²SCAN single point with electric field gradients (8 atoms, 360 k-points): 38 s on 4 vCPUs (Intel Xeon).", "r²SCAN single point (8 atoms, 360 k-points): 15 s on 16 vCPUs (Intel Xeon).", "Together these used 6.5 vCPU-minutes."]}}